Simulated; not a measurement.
{"formula": "NaBaAsF6", "space_group": "P312", "property": "orbital make-up of the electronic states", "method": {"name": "r²SCAN, with Löwdin's projections of the states", "program": "our DFT code", "known_error": "In our tests on 61 crystals, our DFT code and VASP agreed within 0.05 eV on a centre and 1 point on a share nine times in ten, but another choice of orbitals often changes a share by 10 to 60% of itself, and typically moves a centre by 0.1 eV, or by 0.3 for an early metal's d and 0.7 for a metal's p."}, "notes": ["Our DFT code projects the states on free atoms' orbitals, made orthogonal by Löwdin's method, and our own script averages over energy, so counts and shares are approximate.", "A shell's centre is the mean energy of the middle 80% of its filled states, over all its element's atoms, and its marks are the means around their 10% and 90% points. Its count includes its share of the bonds, so a formally empty shell has one too.", "What a shell has below the lowest energy that is counted, as in the 2s bands of N, O and F, is left out, so its count can be short.", "Energies are from the valence-band top, and states are counted down to −12 eV, or −17 for Ba 5p and As 4s. A shell may have gaps between its marks, so its centre is a mean and needn't be a level. Weight in a distant band can pull a mark far out, and the centre too.", "The shares of the highest filled and the lowest empty state are means over any states that are degenerate with them. Those within 0.3 eV can differ, since a flatter band nearby can outweigh that state.", "The rest of the states lies in shells that aren't named, such as most elements' outer s, or in no orbital, as between the atoms. Most metals' empty p shells aren't projected on, so their neighbours' counts and shares take in part of that weight.", "The empty d shell of Ba is projected on for the shares, and not for the counts.", "The d shell of Ba is wide enough to take in part of the neighbours' states, so its weight in the filled states can be too high.", "These states are calculated without spin–orbit coupling, which would split Ba 5p.", "The remaining notes are on the crystal's structure and ground state.", "The gap of a halide in r²SCAN is typically 25 to 35% too narrow, by our tests."], "values": {"filled_shells": {"Ba 5p": {"electrons_per_atom": 5.9, "centre_eV": -10.81, "lower_mark_eV": -11.0, "upper_mark_eV": -9.5}, "As 4s": {"electrons_per_atom": 1.8, "centre_eV": -7.05, "lower_mark_eV": -10.6, "upper_mark_eV": -0.1}, "As 4p": {"electrons_per_atom": 1.2, "centre_eV": -5.36, "lower_mark_eV": -5.5, "upper_mark_eV": -5.2}, "F 2p": {"electrons_per_atom": 5.7, "centre_eV": -3.54, "lower_mark_eV": -5.3, "upper_mark_eV": -2.6}}, "shares_within_0.3_eV_of_the_valence_band_top_percent": {"F 2p": 64, "As 4s": 30, "Ba 5d": 2, "the rest": 4}, "shares_within_0.3_eV_of_the_conduction_band_bottom_percent": {"As 4p": 51, "F 2p": 14, "Ba 5d": 10, "the rest": 24}, "shares_of_the_highest_filled_state_percent": {"F 2p": 65, "As 4s": 33, "the rest": 2}, "shares_of_the_lowest_empty_state_percent": {"As 4p": 49, "F 2p": 15, "Ba 5d": 4, "the rest": 32}}, "structure": {"cell": {"a": 5.705, "c": 5.519}, "sites": [["Na", "1a", 0, 0, 0], ["Ba", "1d", "1/3", "2/3", 0.5], ["As", "1e", "2/3", "1/3", 0], ["F", "6l", 0.361, 0.0448, 0.7886]], "relaxed_in": "r²SCAN", "starting_structure": "a calculated one from the Alexandria database"}, "ground_state": {"method": "r²SCAN", "program": "our DFT code", "energy_above_hull_meV_per_atom": 116, "magnetic_order": "none"}, "notes_on_the_results": {"notes": ["The highest energy at which Ba 5p holds most of the states is −10.75 eV, and the next band begins 0.60 eV above that."]}, "run_times": {"this_property": ["Our DFT code, r²SCAN single point with density of states, 2 runs (9 atoms, 5×5×5 k-mesh, 1,210-point k-mesh for the density of states): 16 to 19 s each on 16 vCPUs (Intel Xeon).", "Of these, the runs added for the analysis of the shells (methods run: r²SCAN) used 4.3 vCPU-minutes.", "Of these, the runs added for the analysis of the band edges (methods run: r²SCAN) used 5.1 vCPU-minutes.", "A calculation may also rest on runs that weren't added for it."]}}